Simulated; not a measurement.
{"formula": "MnV3Se8", "space_group": "P6_3mc", "property": "magnetic moments under pressure", "method": {"name": "r²SCAN, from cells of slightly less and more volume with the shape and atoms relaxed, at 0 K", "program": "dft", "known_error": "In our tests of r²SCAN on three strongly magnetic metals, the net moment's fall with pressure was within 12% of the measured one in two of them, but three times too small in YFe₂, and in 29 crystals whose d ln m/d ln V was 1 or more, another meta-GGA found no magnetic order in half, and typically differed by a factor of two in the rest."}, "notes": ["r²SCAN can give V, Cr or Mn moments that are too large, or that the real metal lacks, and may then make it far too soft. In one test, on ten metals in which a third or more of the atoms were of those elements and had at least 1 μB, three bulk moduli were 24 to 43% below the measured ones, and the rest within 18%.", "The remaining notes are on the crystal's structure and ground state.", "Without a U, r²SCAN can turn an insulating sulfide or selenide with moments into a metal, as r²SCAN did GaV₄S₈ in our tests, though most such metals had no gap in HSE06 either.", "r²SCAN can give a metal moments that are too large, or that the real one lacks, and can choose the wrong order."], "values": {"log_moment_slope_with_log_volume": 1.07, "hydrostatic_bulk_modulus_GPa": 42.6}, "structure": {"cell": {"a": 7.095, "c": 11.785}, "sites": [["Mn", "2b", "1/3", "2/3", 0], ["V", "6c", 0.1839, 0.8161, 0.2683], ["Se", "2a", 0, 0, 0.162], ["Se", "2b", "1/3", "2/3", 0.4049], ["Se", "6c", 0.1678, 0.8322, 0.8744], ["Se", "6c", 0.492, 0.508, 0.1321]], "relaxed_in": "r²SCAN", "starting_structure": "a calculated one from the Alexandria database"}, "ground_state": {"method": "r²SCAN", "program": "dft", "energy_above_hull_meV_per_atom": 57, "magnetic_order": "ferromagnetic"}, "notes_on_the_results": {"notes": ["With 2% less and more volume (steps of 0.02 in ln V), and the shape and atoms relaxed, in the same magnetic order, the pressure changes by +0.89 and −0.81 GPa, which is a bulk modulus of 42.6 GPa. Each 1% of volume changes a by 0.24% and c by 0.51%.", "The integral of the spin density's size, which is 0.91 μB per atom, changes by −2.11% when squeezed and by +2.18% when stretched, so d ln m/d ln V is 1.07. The net moment changes by +0.035 and −0.024 μB per formula unit."]}, "run_times": {"this_property": ["r²SCAN relaxation in a fixed cell, 5 runs (24 atoms, 245 k-points, spin-polarised): from 2.0 min (3 steps) to 3.1 min (5 steps) on 16 vCPUs (Intel Xeon), summing to 12 min."]}}